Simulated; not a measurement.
{"formula": "ThGa", "space_group": "Pnma", "property": "electric field gradients and quadrupole couplings", "method": {"name": "r²SCAN", "program": "dft", "known_error": "In our tests on 74 crystals, none a known magnet or with a U, 83 quadrupole couplings lay typically 10% from the measured ones, but small ones can be far off, and in four salts with nearly degenerate d orbitals Fe's Mössbauer splittings were mostly 1.6 to 3 times too large."}, "notes": ["The gradients are for atoms at rest. Vzz is the tensor's principal value of largest size. A coupling is the size of eQVzz/h, for the isotope's tabulated quadrupole moment Q (Stone, IAEA, INDC(NDS)-0833, 2021). A site's number counts its element's sites in the structure's order.", "Spin–orbit coupling is left out, which can move the gradients at and beside Th. In our tests it moved some heavy elements' by next to nothing, and Bi's in Bi₂Se₃ by over half.", "We haven't compared a gradient at Th1 and Th2 with measurement, so the known error doesn't cover it.", "The gradients are those of the magnetic state, whose order, uneven filling of the orbitals or slight distortion can give a site a gradient or an asymmetry that the structure's symmetry forbids. Where it makes a site's atoms differ, the largest is given. An NQR line leaves out the hyperfine field of that order, which would split it."], "caution": "Some of these results are doubtful; see the notes after them.", "values": {"sites": {"Th1": {"Vzz_1e21_V_per_m2": -8.92, "asymmetry": 0.15, "isotope": "229Th", "quadrupole_coupling_size_MHz": 670, "highest_NQR_line_MHz": 200}, "Th2": {"Vzz_1e21_V_per_m2": 16.6, "asymmetry": 0.0, "isotope": "229Th", "quadrupole_coupling_size_MHz": 1250, "highest_NQR_line_MHz": 375}, "Ga1": {"Vzz_1e21_V_per_m2": 3.18, "asymmetry": 0.81, "Vzz_axis": "along b", "isotope": "69Ga", "quadrupole_coupling_size_MHz": 13.1, "highest_NQR_line_MHz": 7.24}, "Ga2": {"Vzz_1e21_V_per_m2": -3.6, "asymmetry": 0.85, "Vzz_axis": "at 86° to its shortest bond (to Ga)", "isotope": "69Ga", "quadrupole_coupling_size_MHz": 14.9, "highest_NQR_line_MHz": 8.28}}}, "structure": {"cell": {"a": 16.468, "b": 4.137, "c": 6.066}, "sites": [["Th", "4c", 0.0359, 0.25, 0.2512], ["Th", "4c", 0.2863, 0.25, 0.5147], ["Ga", "4c", 0.1072, 0.25, 0.7565], ["Ga", "4c", 0.357, 0.25, 0.0069]], "relaxed_in": "r²SCAN", "starting_structure": "a measured one from the Crystallography Open Database"}, "ground_state": {"method": "r²SCAN", "program": "dft", "energy_above_hull_meV_per_atom": 0, "magnetic_order": "ferromagnetic", "kind_of_order_is_decided_in_this_method": false}, "notes_on_the_results": {"notes": ["By Löwdin's projections, Ga1's p orbital along the axis of Vzz holds 0.72 electrons, and the two across it 0.82 each on average; Ga2's p orbital along the axis of Vzz holds 0.85 electrons, and the two across it 0.75 each on average. These counts move charge from anions to cations, so they compare only between sites with like neighbours, and to about 0.03 electron. In our tests an imbalance of under 0.2 electron followed the gradient poorly.", "At Th1 and Th2, a coarser mesh of k-points may change the gradient by up to a quarter, or by 0.04 × 10²¹ V/m² where it is small.", "Where the asymmetry is near 1, Vzz's sign and axis say little.", "The remaining notes are on the crystal's structure and ground state.", "The magnetic order is undecided, since a rougher run with opposed spins, which are slight within the atomic spheres, ended near or below parallel spins and wasn't followed up. DFT often gives a metal weak moments that the real one lacks, so this one's may not be real."]}, "run_times": {"this_property": ["r²SCAN single point with electric field gradients, 2 runs (16 atoms, spin-polarised): 93 s (216 k-points) and 2.8 min (462 k-points) on 16 vCPUs (AMD EPYC).", "r²SCAN single point (16 atoms, 216 k-points, spin-polarised): 2.0 min on 16 vCPUs (AMD EPYC).", "Together these used 1.7 vCPU-hours."]}}